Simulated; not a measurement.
{"fragment": "COOH", "formula": "CHO2", "face": "RuAl(100)", "about": "Part of a network of reactions for the thermal atomic layer deposition of RuAl on itself. The slab was cut from the crystal at rev-vdW-DF2's lattice (a = 2.993 Å), and is 8.8 Å thick, with its lowest 57% of atoms held and Al outermost. In rev-vdW-DF2 it had the lowest surface energy of 8 endings of 5 low-index faces that aren't polar, each in its smallest cell, at chemical potentials midway between those of the film's equilibria with its two neighbouring solids. In rev-vdW-DF2's tests of this slab with Cl, CO and an adatom, a finer k-mesh than the energies' moved an energy of adsorption by up to 0.02 eV (0.9%), a wider cell (where the site was the same) by 0.02 eV (0.9%), and more held layers by 0.02 eV (1.2%), where the percentages are of those energies' mean size.", "method": "Plane-wave PAW DFT. rev-vdW-DF2 made the structures and vibrations, from starts that learned potentials proposed, and r²SCAN+rVV10, optB88-vdW and RPBE are single points on those structures. optB88-vdW is close kin to rev-vdW-DF2, so their agreement shows little, and RPBE has no dispersion, so it binds large fragments too weakly. A star marks what is adsorbed. Each fragment is alone in its cell on a clean face, where a film that grows is crowded and rough. Energies are electronic, with no zero-point energy unless they say so. The slab is Al48Ru36, with its lowest 48 atoms held, in a cell of 1.07 nm² by 25 Å, with a dipole correction. Its k-mesh is 2×2 shifted for structures and 3×3 for energies, which are extrapolated from a Gaussian smearing of 0.2 eV. Each energy had a search for lower electronic states. rev-vdW-DF2's also tested for a magnet, and the other methods have spin only where it found one. Free molecules and solids were relaxed in rev-vdW-DF2 too, in cells and meshes of their own, and each method has one cutoff for them and the slab. Atoms count as bonded within 1.22 times the sum of their covalent radii plus 0.1 Å, and hollows of different stacking aren't told apart. Wavenumbers are with the slab held still, so by the reduced mass the stretch of a bond to one of its atoms is too low, by up to about half where that atom is much the lighter.", "search": "The learned potential PET-MAD relaxed 112 starts, which were made by docking it at random sites. It then tried 64 changes to the lowest. Another learned potential relaxed 144 more starts. DFT relaxed 3 of the proposed structures.", "known_errors": ["Against 9 binding energies of H, O and small molecules on Ru, Rh and Ir, derived from measurements, the mean absolute error was 0.33 eV (29% of the mean size) in rev-vdW-DF2, 0.49 (43%) in r²SCAN+rVV10, 0.33 (29%) in optB88-vdW and 0.29 (25%) in RPBE. In rev-vdW-DF2, all of them were too strong. RPBE's error is mostly that of NH₃ and two alkanes, which it binds too weakly or not at all. In rev-vdW-DF2, 7 differences between them of over 0.2 eV (0.61 on average) were 25% off, and 100% had the right sign. So rev-vdW-DF2 missed our pass mark (0.2 eV and 25%, with differences under 50% off and 85% right in sign). Trends between faces are barely tested. No measured case had a halogen, a precursor or a large ligand, or was on Mo or a compound.", "A random 75 early fragments were searched again, about three times as hard and from another seed. In rev-vdW-DF2 that found a state over 0.1 eV lower (3% of a mean formation energy) in 6 of them, by at most 0.8 eV. The larger ones among them had had about 50 to 65 starts on PET-MAD, where later ones have 112."], "first_starts_that_became_something_else_on_PET-MAD": {"CO* + OH*": 14}, "formation_energy_eV": {"reaction": "2 H2O(g) + CH4(g) → COOH* + 3.5 H2(g)", "rev-vdW-DF2": 0.82, "r²SCAN+rVV10": 1.13, "optB88-vdW": 0.66, "RPBE": 1.43, "range": "0.77 eV, 76% of their mean size (0.47 eV without RPBE)", "signs": "agree"}, "in_rev-vdW-DF2": {"bonded": "O to 1 Al; C to 1 Al", "bonds_to_the_slab_Å": {"O1–Al(s)": [1.95], "C2–Al(s)": [2.08]}, "own_bonds_Å": {"O1–C2": 1.28, "C2–O3": 1.34, "O3–H4": 0.99}, "bader_charge_e": -1.0, "bader_charges_e": {"O1": -1.33, "C2": 0.87, "O3": -1.09, "H4": 0.55}, "work_function_eV": {"clean": 3.36, "with_it": 3.26}, "largest_move_of_a_slab_atom_Å": 0.18, "poses_and_their_eV_above_it_on_the_structures_mesh": [["O to 1 Al; C to 1 Al", 0.0], ["O to 1 Al (×2); C to 3 Al and 1 Ru", 0.53]], "structure_Å": "O1 0.00 0.00 1.97; C2 -0.71 -1.06 2.01; O3 -1.01 -1.50 3.24; H4 -0.60 -0.89 3.90; Al(s) 0.37 0.55 0.14; Al(s) -1.25 -1.88 0.17"}, "run_times": ["a search for a fragment's poses with the learned potential PET-MAD (88 atoms): 417 s on 16 vCPUs (AMD EPYC).", "relaxations with a learned potential, and not DFT (88 atoms): 17 s on one shared H100.", "rev-vdW-DF2 relaxation of a slab, 4 runs (84 to 88 atoms): 28 to 137 s each on 16 vCPUs (AMD EPYC).", "rev-vdW-DF2 single point on a slab, with a search for lower electronic states, 3 runs (84 to 88 atoms): 19 to 287 s each on 16 vCPUs (AMD EPYC).", "r²SCAN+rVV10 single point on a slab, with a search for lower electronic states, 2 runs (84 to 88 atoms): 89 to 179 s each on 16 vCPUs (AMD EPYC).", "optB88-vdW single point on a slab, with a search for lower electronic states, 2 runs (84 to 88 atoms): 42 to 60 s each on 16 vCPUs (AMD EPYC).", "RPBE single point on a slab, with a search for lower electronic states, 2 runs (84 to 88 atoms): 21 to 31 s each on 16 vCPUs (AMD EPYC).", "rev-vdW-DF2 force constants of an adsorbate by finite differences in the DFT code (88 atoms): 393 s on 16 vCPUs (AMD EPYC)."]}